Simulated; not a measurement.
{"formula": "Ag2HgSnSe2S2", "space_group": "Fmm2", "property": "surface energy and work function", "of": {"face": "(0 0 1)", "terminations": ["half a plane of Ag, with 2 S at 1.35 Å beneath it as cut", "half a plane of Ag, with 2 Se at 1.68 Å beneath it as cut"]}, "method": {"name": "r²SCAN+rVV10 on a slab", "program": "dft", "known_error": "In our r²SCAN tests, work functions were 0.2 eV too low on average and up to 0.7 (37 faces of 16 crystals), and five elements' mean surface energies within 21% of measurement; compounds' are untested."}, "notes": ["The surface stress is rough: in our test on one face of a metal, it went from 0.8 to 1.9 N/m with the mesh and the thickness.", "The cut leaves half of one plane on each side, and a face that ends in a whole plane can have very different values.", "The cut breaks 5.8 Ag–S (2.50 Å) and 5.8 Ag–Se (2.64 Å) bonds per nm², for the two new faces together.", "The slab's two sides differ, so its energy and stress are their means, and any pair of numbers is in the order of the terminations.", "The slab is bare and stoichiometric. A learned potential (PET-OMat) chose its cut and starting positions, from which r²SCAN+rVV10 relaxed it, with its middle held. A reconstruction may have been missed, and no other thickness was tried.", "The values leave out spin–orbit coupling.", "The remaining notes are on the crystal's structure and ground state.", "r²SCAN+rVV10 puts Cu's and Ag's filled d levels too high, so such a compound's gap is typically 0.6 to 1.1 eV too narrow, and can close."], "caution": "Some of these results are doubtful; see the notes after them.", "structure": {"cell": {"a": 8.166, "b": 8.421, "c": 12.063}, "sites": [["Ag", "8b", 0.25, 0.25, 0], ["Hg", "4a", 0, 0, 0.2337], ["Sn", "4a", 0, 0, 0.734], ["Se", "8c", 0, 0.2415, 0.8607], ["S", "8d", 0.2375, 0, 0.6119]], "relaxed_in": "r²SCAN+rVV10", "starting_structure": "a calculated one from the Open Quantum Materials Database", "slab": {"atoms": 24, "thickness_A": 18.1, "surface_cell": {"a": 5.86, "b": 5.86, "gamma": 91.8}}}, "values": {"mean_surface_energy_J_per_m2": 0.36, "work_function_eV": null, "mean_tensile_surface_stress_averaged_over_directions_N_per_m": 0.1, "outer_atoms_move_out_from_slab_middle_A": [{"Ag": -1.1}, {"Ag": -1.4}]}, "ground_state": {"method": "r²SCAN+rVV10", "program": "dft", "energy_above_hull_meV_per_atom": 33, "magnetic_order": "none"}, "notes_on_the_results": {"notes": ["The crystal has next to no gap, but the slab has one of 0.33 eV, and its Fermi level is taken at the middle of that. So its levels are unreliable, and aren't given as values.", "Relaxing moves Ag atoms by up to 1.4 Å, so the values are of a face that has rearranged, and may no longer end as it was cut.", "The atoms of so soft a crystal can stay where the learned potential left them, with forces under the limit, so the outer atoms' moves are unsure."]}, "run_times": {"this_property": ["The learned potential PET-OMat, first guess at the structure, which DFT may not use (8 atoms): 8 s on 4 vCPUs (Intel Xeon).", "The learned potential PET-OMat, screening and relaxations of candidate slabs, 3 runs (at most 112 atoms): from 50 s (1 face) to 4.9 min (13 faces) on 16 vCPUs (AMD EPYC), summing to 7.1 min.", "r²SCAN+rVV10 relaxation in a fixed cell, 4 runs (cell with vacuum): from 50 s (24 atoms, 25 k-points, 7 steps) to 3.1 min (48 atoms, 20 k-points, 8 steps) on 16 vCPUs (AMD EPYC), summing to 6.5 min.", "r²SCAN+rVV10 single point, 7 runs: from 20 s (8 atoms, 1,024 k-points) to 2.0 min (48 atoms, 40 k-points, cell with vacuum) on 16 vCPUs, summing to 8.4 min.", "r²SCAN+rVV10 single point with band energies, 3 runs (cell with vacuum): from 64 s (24 atoms, 100 k-points, bands at 38 k-points) to 3.9 min (48 atoms, 40 k-points, bands at 17 k-points) on 16 vCPUs (AMD EPYC), summing to 6.5 min.", "Together these used 7.6 vCPU-hours.", "These runs were for 4 cuts of its faces together."]}}